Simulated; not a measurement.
{"formula": "Hf(AsO4)F", "space_group": "C2/m", "property": "Seebeck coefficient against doping and temperature", "of": {"carriers": "electrons"}, "method": {"name": "Boltzmann equation at a constant relaxation time, on HSE06's bands with spin–orbit coupling, as our own script fitted them to its levels and r²SCAN's", "program": "The DFT code and BoltzTraP2 26.3.1", "known_error": "In our only tests with gaps over 1 eV in r²SCAN, on three oxides and TiCoSb, whose gaps reach 2.2 eV, it fell short of all 14 measured coefficients, typically by a third."}, "notes": ["BoltzTraP2 interpolated the bands from 205 k-points that symmetry leaves distinct, and misses further points near the edges by about 1 meV.", "Each mass is that of one parabolic band with as many electrons and the same conductivity or Seebeck coefficient.", "The values without an axis are for grains of all orientations side by side. In so low a symmetry the axes are the conductivity's principal ones, which are found anew at each doping and temperature.", "While one sign of carrier conducts, the coefficient depends on how the relaxation time changes with energy, and not on its length. The second set of values has scattering in proportion to the density of states, which in doped crystals missed measurements by more, nearly always falling short, and sometimes had the wrong sign.", "Doping only moves the Fermi level in the static crystal's bands, which is crude at 10²¹ per cm³. Phonon drag and polarons are left out, and whether the crystal can be so doped or so heated isn't calculated.", "The remaining notes are on the crystal's structure and ground state.", "The gap in r²SCAN is typically 20 to 30% too narrow, by our tests."], "values": {"net_doping_per_cm3": [1e+18, 1e+19, 1e+20, 1e+21], "seebeck_coefficient_microvolt_per_K": {"300 K": [-522, -329, -170, -69], "600 K": [-662, -465, -277, -119], "900 K": [-727, -529, -334, -154]}, "seebeck_coefficient_with_scattering_by_density_of_states_microvolt_per_K": {"300 K": [-415, -223, -68, -27], "600 K": [-545, -348, -164, -49], "900 K": [-624, -426, -234, -80]}, "seebeck_coefficient_by_axis_microvolt_per_K": {"best conducting": {"300 K": [-517, -324, -164, -66], "600 K": [-649, -452, -276, -112], "900 K": [-722, -524, -328, -144]}, "second": {"300 K": [-525, -333, -176, -62], "600 K": [-663, -466, -264, -114], "900 K": [-714, -516, -322, -161]}, "third": {"300 K": [-525, -332, -173, -84], "600 K": [-680, -483, -296, -135], "900 K": [-750, -551, -355, -156]}}, "conductivity_over_relaxation_time_1e18_per_ohm_m_s": {"300 K": [0.029, 0.29, 2.6, 18], "600 K": [0.021, 0.21, 2.0, 16], "900 K": [0.016, 0.16, 1.6, 13]}, "conductivity_over_relaxation_time_by_axis_1e18_per_ohm_m_s": {"best conducting": {"300 K": [0.035, 0.35, 3.0, 20], "600 K": [0.024, 0.23, 2.2, 17], "900 K": [0.018, 0.18, 1.7, 14]}, "second": {"300 K": [0.031, 0.31, 2.8, 19], "600 K": [0.023, 0.23, 2.2, 16], "900 K": [0.017, 0.17, 1.7, 14]}, "third": {"300 K": [0.021, 0.21, 1.8, 13], "600 K": [0.016, 0.16, 1.6, 13], "900 K": [0.014, 0.14, 1.4, 12]}}, "fermi_level_above_the_conduction_band_bottom_eV": {"300 K": [-0.08, -0.02, 0.06, 0.18], "600 K": [-0.25, -0.13, 0.0, 0.16], "900 K": [-0.45, -0.27, -0.09, 0.12]}, "conductivity_mass_in_electron_masses": {"300 K": [0.97, 0.98, 1.1, 1.6], "600 K": [1.3, 1.3, 1.4, 1.8], "900 K": [1.7, 1.7, 1.8, 2.1]}, "seebeck_mass_in_electron_masses": {"300 K": [1.2, 1.3, 1.6, 2.4], "600 K": [1.9, 1.9, 2.0, 2.2], "900 K": [2.0, 2.0, 2.1, 2.1]}, "highest_power_factor_over_relaxation_time_1e10_W_per_m_K2_s": {"300 K": 9.7, "600 K": 23, "900 K": 32}, "doping_at_that_power_factor_per_cm3": {"300 K": 5e+20, "600 K": 6e+20, "900 K": 8e+20}, "seebeck_coefficient_at_that_power_factor_microvolt_per_K": {"300 K": -99, "600 K": -150, "900 K": -170}, "with_a_coefficient_of_at_least_100_microvolt_per_K": {"highest_power_factor_over_relaxation_time_1e10_W_per_m_K2_s": {"300 K": 9.7}, "doping_at_that_power_factor_per_cm3": {"300 K": 5e+20}, "seebeck_coefficient_at_that_power_factor_microvolt_per_K": {"300 K": -101}}, "gap_of_these_bands_eV": 6.8}, "structure": {"cell": {"a": 8.796, "b": 6.658, "c": 6.416, "beta": 107.49}, "sites": [["Hf", "4i", 0.2153, 0, 0.1179], ["As", "4i", 0.3503, 0, 0.7064], ["O", "4i", 0.2308, 0, 0.4533], ["O", "4i", 0.4565, 0, 0.2644], ["O", "8j", 0.1962, 0.3142, 0.1401], ["F", "4i", 0.0239, 0, 0.8335]], "relaxed_in": "r²SCAN", "starting_structure": "a calculated one from the Alexandria database"}, "ground_state": {"method": "r²SCAN", "program": "dft", "energy_above_hull_meV_per_atom": 0, "magnetic_order": "none"}, "notes_on_the_results": {"notes": ["The bands are r²SCAN's, corrected by a fit to HSE06's own levels at 40 k-points. Near the edges the fit misses a point that is left out of it by about 8 meV, on average.", "The bands have a gap of 6.80 eV, against a gap of 5.49 eV in r²SCAN with spin–orbit coupling.", "Within 0.3 eV of their bottom, the conduction bands have minima at Γ (one valley) and at the zone-boundary point k = (1, 0, 0) (one valley, 0.04 eV higher). Here k is in the reciprocal axes of the conventional cell. Valleys with a barrier of under 15 meV between them count as one.", "The highest power factor is sought among the dopings of 10¹⁷ to 10²¹ per cm³ that give the coefficient the carriers' own sign, and leave the Fermi level within 0.5 eV of the gap. At 300 K its coefficient is under 100 μV/K in size, so the carriers' own conduction of heat would leave a poor thermoelectric."]}, "run_times": {"this_property": ["r²SCAN+SOC single point with band energies, 6 runs (14 atoms, 48 k-points): from 6 s (bands at 5 k-points) to 27 s (bands at 72 k-points) on 16 vCPUs, summing to 97 s.", "Gaussian-process model of a hybrid's correction to the bands, 3 runs: 1 to 2 s each on 4 vCPUs (AMD EPYC), summing to 5 s.", "HSE06+SOC single point with band energies, 2 runs (14 atoms, 3×3×3 k-mesh, light settings): 58 s (bands at 18 k-points) and 77 s (bands at 12 k-points) on 16 vCPUs (AMD EPYC).", "BoltzTraP2, band interpolation and Boltzmann transport (14 atoms, 14 bands, 205 irreducible k-points): 8 s on 4 vCPUs (AMD EPYC).", "BoltzTraP2, band interpolation and search for valleys (14 atoms, 14 bands, 205 irreducible k-points): 3 s on 4 vCPUs (AMD EPYC).", "Together these used 63 vCPU-minutes."]}}